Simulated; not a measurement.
{"formula": "Nd4MnOSe6", "space_group": "P6_3mc", "property": "magnetic ground state among collinear orders", "method": {"name": "r²SCAN", "program": "our DFT code", "known_error": "On insulators without a U in our tests, it told rightly whether a magnet has a net moment or is an antiferromagnet in 124 of 135, missed measured ordered moments by 0.4 μB on average, and gave an order to 9 of 22 that really have none. Its competing phases and elements may have used any of our builds. Put on one zero, their energies agreed within 0.13 meV per atom in nine of ten, but about one magnetic run in fifty ended in another state."}, "notes": ["The moments are spins alone, and a site's is that within a sphere whose radius is about 0.4 of its atom's shortest bond.", "Nd is calculated as trivalent, with its 4f electrons held in the core, so their moment and levels are left out. Its PAW file is pslibrary's, regenerated with an added f projector that was set by agreement with VASP."], "caution": "Some of these results are doubtful; see the notes after them.", "values": {"magnetic_order_without_4f_moments": "antiferromagnetic", "kind_of_order_is_decided_in_this_method": true, "net_moment_without_4f_moments_μB_per_formula_unit": 0.0, "site_moments_without_4f_moments_μB": {"Mn": [4.34, -4.34]}, "list_of_orders": [{"order": "the ground state's order (spins opposed in all of the Mn–Mn pairs at 3.51 Å and none at 9.67 Å)", "energy_meV_per_magnetic_atom": -31}, {"order": "spins opposed in all of the Mn–Mn pairs at 3.51 Å and 2/3 at 9.67 Å", "energy_meV_per_magnetic_atom": -31}, {"order": "spins opposed in half of the Mn–Mn pairs at 3.51 Å and none at 9.67 Å", "energy_meV_per_magnetic_atom": -17.0}, {"order": "spins opposed in half of the Mn–Mn pairs at 3.51 Å and 2/3 at 9.67 Å", "energy_meV_per_magnetic_atom": -16.7}, {"order": "parallel spins", "energy_meV_per_magnetic_atom": 0}]}, "structure": {"cell": {"a": 9.671, "c": 7.012}, "sites": [["Nd", "2b", "1/3", "2/3", 0], ["Nd", "6c", 0.2008, 0.7992, 0.454], ["Mn", "2a", 0, 0, 0.2851], ["O", "2b", "1/3", "2/3", 0.3355], ["Se", "6c", 0.1266, 0.8734, 0.0587], ["Se", "6c", 0.4689, 0.5311, 0.7381]], "relaxed_in": "r²SCAN", "starting_structure": "a measured one from the Crystallography Open Database"}, "ground_state": {"method": "r²SCAN", "program": "our DFT code", "energy_above_hull_meV_per_atom": 18}, "notes_on_the_results": {"notes": ["By their coarse meshes of k-points, the list's energies can be several meV off.", "Spins are opposed in all of the Mn–Mn pairs at 3.51 Å. The spins form alternating (001) layers, 3.5 Å apart.", "This is the lowest state found from six collinear starts. The list's distances and energies, per Mn, are from rougher runs with fewer k-points, on the structure relaxed from parallel spins. With the full k-points, and relaxed only where that promised a gain, this state lies 31 meV per Mn below parallel spins. Relaxing this order promised next to no gain, so its structure is the one to which the parallel start relaxed. The list leaves out further states, from −0.7 up.", "Without a U, the gap in r²SCAN of a compound with moments on an open d shell can be several times too narrow."]}}